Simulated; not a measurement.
{"material": "amorphous Ti₀.₈Sr₀.₂O₁.₈ on 4H-SiC", "family": "amorphous insulators on GaN and silicon carbide", "design": {"channel": "4H-SiC", "host": "Ti", "guest": "Sr", "share": 0.2, "nitrogen": 0}, "what": "one periodic stack of amorphous Ti₀.₈Sr₀.₂O₁.₈ and 4H-SiC(0001), with two interfaces", "formula": "Sr7Ti28C120H24O75Si120", "method": "Quenched from the melt with the learned potential PET-MAD, and partly relaxed in r²SCAN with the channel's inner planes held. The barriers use this stack's line-up, HSE06 edges for the channel, and dielectric-dependent PBE0 edges for the vibrating glass. The channel is two mirrored halves, whose backs are capped with hydrogen and face each other across a gap.", "check_against_measurements": {"summary": "Barriers for holes were compared with 18 photoemission values from three groups, mostly of simple oxides on GaN. A change of insulator within one group's values was 0.63 eV off, against 1.03 eV for predicting no change, but among the metal oxides alone it was hardly better than predicting no change. Barriers for electrons failed the same check (1.6 eV off, no better than no change), and oxynitrides, the interface's own dipole and the other properties are unchecked.", "properties": {"barrier for holes": {"bar": "missed, with an error in a change of 0.63 eV, where 0.5 was allowed and predicting no change gives 1.03", "least_change_taken_as_resolved": "0.65 eV"}}, "failed": {"barrier for electrons": "an error in a change of 1.63 eV, against a bar of 0.50 and 1.60 for predicting no change"}}, "known_limit": "Against 12 measured cases on GaN and SiC, ten of this method's conduction edges were within about 0.8 eV, as often high as low. MgO's was about 3 eV too low, and that of an oxide of Al and Ti 1.5 eV too high. So a change in the barrier for electrons between insulators was no better than predicting none.", "caveats": ["By our own rule, a cell is partly crystallised if its cations' strongest Bragg peak is over half a perfect crystal's. Glassy ones have 0.15 to 0.4 of it, and some lie between.", "The hybrid's gaps of these glasses can miss those of real films by about 2 eV either way. Silica's is 9.9 eV against a measured 8.9 (Afanas'ev and Stesmans, 2000), and MgO's barriers on GaN are 2.3 eV for holes and 0.1 for electrons, against a measured 1.2 and 2.8 (Supardan and colleagues, 2019)."], "quench_ps": 13.8, "partly_crystallised": false, "strongest_bragg_peak_of_the_cations": 0.286, "barriers_ev": {"electrons": -0.055, "holes": 1.906}, "r2scan_gap_at_one_k_point_ev": 1.998, "largest_force_left_ev_angstrom": 0.245, "structure_from_learned_potential": {"lattice_angstrom": [[9.228, 5.328, 0.0], [-9.228, 5.328, 0.0], [0.0, 0.0, 44.619]], "sites_fractional": [["Si", 0.9954, 0.497, 0.6165], ["Si", 0.1661, 0.8416, 0.6155], ["Si", 0.0028, 0.0058, 0.6133], ["Si", 0.1655, 0.3363, 0.6131], ["Si", 0.3357, 0.6722, 0.6141], ["Si", 0.3365, 0.1708, 0.6136], ["Si", 0.4946, 0.5017, 0.6155], ["Si", 0.6726, 0.8417, 0.6151], ["Si", 0.5032, 0.0004, 0.6146], ["Si", 0.6697, 0.3373, 0.6145], ["Si", 0.8375, 0.6712, 0.6157], ["Si", 0.8328, 0.171, 0.6128], ["C", 0.1648, 0.6699, 0.6027], ["C", 0.3361, 0.0029, 0.6007], ["C", 0.1694, 0.1703, 0.5997], ["C", 0.3321, 0.5039, 0.5999], ["C", 0.5038, 0.8355, 0.5999], ["C", 0.5019, 0.3381, 0.6011], ["C", 0.666, 0.6697, 0.6022], ["C", 0.8361, 0.0046, 0.6], ["C", 0.6657, 0.1691, 0.5998], ["C", 0.8345, 0.5028, 0.6003], ["C", 0.0014, 0.839, 0.6], ["C", 0.9996, 0.3357, 0.5996], ["Si", 0.1657, 0.6671, 0.5588], ["Si", 0.3337, 0.0002, 0.5581], ["Si", 0.167, 0.1669, 0.5575], ["Si", 0.3334, 0.501, 0.5577], ["Si", 0.5009, 0.8334, 0.5578], ["Si", 0.5006, 0.3344, 0.5581], ["Si", 0.6662, 0.6671, 0.5588], ["Si", 0.8336, 0.0003, 0.5576], ["Si", 0.6662, 0.1671, 0.5577], ["Si", 0.8337, 0.5004, 0.5582], ["Si", 0.0003, 0.8341, 0.5579], ["Si", 0.9998, 0.3341, 0.5576], ["C", 0.1667, 0.5, 0.5438], ["C", 0.3333, 0.8333, 0.5438], ["C", 0.1667, 1.0, 0.5438], ["C", 0.3333, 0.3333, 0.5438], ["C", 0.5, 0.6667, 0.5438], ["C", 0.5, 0.1667, 0.5438], ["C", 0.6667, 0.5, 0.5438], ["C", 0.8333, 0.8333, 0.5438], ["C", 0.6667, 1.0, 0.5438], ["C", 0.8333, 0.3333, 0.5438], ["C", 0.0, 0.6667, 0.5438], ["C", 0.0, 0.1667, 0.5438], ["Si", 0.1667, 0.5, 0.5013], ["Si", 0.3333, 0.8333, 0.5013], ["Si", 0.1667, 1.0, 0.5013], ["Si", 0.3333, 0.3333, 0.5013], ["Si", 0.5, 0.6667, 0.5013], ["Si", 0.5, 0.1667, 0.5013], ["Si", 0.6667, 0.5, 0.5013], ["Si", 0.8333, 0.8333, 0.5013], ["Si", 0.6667, 1.0, 0.5013], ["Si", 0.8333, 0.3333, 0.5013], ["Si", 0.0, 0.6667, 0.5013], ["Si", 0.0, 0.1667, 0.5013], ["C", 0.1667, 0.6667, 0.4872], ["C", 0.3333, 0.0, 0.4872], ["C", 0.1667, 0.1667, 0.4872], ["C", 0.3333, 0.5, 0.4872], ["C", 0.5, 0.8333, 0.4872], ["C", 0.5, 0.3333, 0.4872], ["C", 0.6667, 0.6667, 0.4872], ["C", 0.8333, 0.0, 0.4872], ["C", 0.6667, 0.1667, 0.4872], ["C", 0.8333, 0.5, 0.4872], ["C", 0.0, 0.8333, 0.4872], ["C", 0.0, 0.3333, 0.4872], ["Si", 0.1667, 0.6667, 0.4449], ["Si", 0.3333, 0.0, 0.4449], ["Si", 0.1667, 0.1667, 0.4449], ["Si", 0.3333, 0.5, 0.4449], ["Si", 0.5, 0.8333, 0.4449], ["Si", 0.5, 0.3333, 0.4449], ["Si", 0.6667, 0.6667, 0.4449], ["Si", 0.8333, 0.0, 0.4449], ["Si", 0.6667, 0.1667, 0.4449], ["Si", 0.8333, 0.5, 0.4449], ["Si", 0.0, 0.8333, 0.4449], ["Si", 0.0, 0.3333, 0.4449], ["C", 1.0, 0.5, 0.4309], ["C", 0.1667, 0.8333, 0.4309], ["C", 0.0, 0.0, 0.4309], ["C", 0.1667, 0.3333, 0.4309], ["C", 0.3333, 0.6667, 0.4309], ["C", 0.3333, 0.1667, 0.4309], ["C", 0.5, 0.5, 0.4309], ["C", 0.6667, 0.8333, 0.4309], ["C", 0.5, 1.0, 0.4309], ["C", 0.6667, 0.3333, 0.4309], ["C", 0.8333, 0.6667, 0.4309], ["C", 0.8333, 0.1667, 0.4309], ["Si", 1.0, 0.5, 0.3885], ["Si", 0.1667, 0.8333, 0.3885], ["Si", 0.0, 0.0, 0.3885], ["Si", 0.1667, 0.3333, 0.3885], ["Si", 0.3333, 0.6667, 0.3885], ["Si", 0.3333, 0.1667, 0.3885], ["Si", 0.5, 0.5, 0.3885], ["Si", 0.6667, 0.8333, 0.3885], ["Si", 0.5, 1.0, 0.3885], ["Si", 0.6667, 0.3333, 0.3885], ["Si", 0.8333, 0.6667, 0.3885], ["Si", 0.8333, 0.1667, 0.3885], ["C", 0.1667, 0.6667, 0.3743], ["C", 0.3333, 0.0, 0.3743], ["C", 0.1667, 0.1667, 0.3743], ["C", 0.3333, 0.5, 0.3743], ["C", 0.5, 0.8333, 0.3743], ["C", 0.5, 0.3333, 0.3743], ["C", 0.6667, 0.6667, 0.3743], ["C", 0.8333, 0.0, 0.3743], ["C", 0.6667, 0.1667, 0.3743], ["C", 0.8333, 0.5, 0.3743], ["C", 0.0, 0.8333, 0.3743], ["C", 0.0, 0.3333, 0.3743], ["H", 0.1667, 0.6667, 0.3503], ["H", 0.3333, 0.0, 0.3503], ["H", 0.1667, 0.1667, 0.3503], ["H", 0.3333, 0.5, 0.3503], ["H", 0.5, 0.8333, 0.3503], ["H", 0.5, 0.3333, 0.3503], ["H", 0.6667, 0.6667, 0.3503], ["H", 0.8333, 0.0, 0.3503], ["H", 0.6667, 0.1667, 0.3503], ["H", 0.8333, 0.5, 0.3503], ["H", 0.0, 0.8333, 0.3503], ["H", 0.0, 0.3333, 0.3503], ["Si", 0.999, 0.5009, 0.0005], ["Si", 0.1669, 0.8364, 0.9999], ["Si", 0.0036, 0.0039, 0.9996], ["Si", 0.1664, 0.3367, 0.0015], ["Si", 0.3312, 0.667, 0.0007], ["Si", 0.3309, 0.1694, 0.9986], ["Si", 0.4989, 0.504, 0.9988], ["Si", 0.6624, 0.8309, 0.9981], ["Si", 0.4972, 0.9995, 0.0003], ["Si", 0.6673, 0.3322, 0.9992], ["Si", 0.8389, 0.6689, 0.9971], ["Si", 0.8332, 0.1703, 0.0002], ["C", 0.1654, 0.6686, 0.0142], ["C", 0.3324, 0.0033, 0.014], ["C", 0.167, 0.1697, 0.0144], ["C", 0.3344, 0.5026, 0.0148], ["C", 0.4991, 0.8333, 0.014], ["C", 0.5, 0.3357, 0.0123], ["C", 0.6694, 0.6681, 0.0123], ["C", 0.8319, 0.9997, 0.0122], ["C", 0.6647, 0.1658, 0.0142], ["C", 0.8326, 0.5009, 0.0135], ["C", 0.0005, 0.8354, 0.0135], ["C", 0.9991, 0.3351, 0.015], ["Si", 0.1664, 0.6671, 0.0565], ["Si", 0.333, 0.0008, 0.0562], ["Si", 0.1669, 0.167, 0.0564], ["Si", 0.3339, 0.5006, 0.0567], ["Si", 0.5001, 0.8333, 0.0563], ["Si", 0.4999, 0.3338, 0.0556], ["Si", 0.6675, 0.667, 0.0554], ["Si", 0.8328, 0.9995, 0.0556], ["Si", 0.6662, 0.1666, 0.0564], ["Si", 0.8331, 0.5004, 0.056], ["Si", 0.9998, 0.8334, 0.056], ["Si", 0.9997, 0.3337, 0.0568], ["C", 0.1667, 0.5, 0.0704], ["C", 0.3333, 0.8333, 0.0704], ["C", 0.1667, 1.0, 0.0704], ["C", 0.3333, 0.3333, 0.0704], ["C", 0.5, 0.6667, 0.0704], ["C", 0.5, 0.1667, 0.0704], ["C", 0.6667, 0.5, 0.0704], ["C", 0.8333, 0.8333, 0.0704], ["C", 0.6667, 1.0, 0.0704], ["C", 0.8333, 0.3333, 0.0704], ["C", 0.0, 0.6667, 0.0704], ["C", 0.0, 0.1667, 0.0704], ["Si", 0.1667, 0.5, 0.1129], ["Si", 0.3333, 0.8333, 0.1129], ["Si", 0.1667, 1.0, 0.1129], ["Si", 0.3333, 0.3333, 0.1129], ["Si", 0.5, 0.6667, 0.1129], ["Si", 0.5, 0.1667, 0.1129], ["Si", 0.6667, 0.5, 0.1129], ["Si", 0.8333, 0.8333, 0.1129], ["Si", 0.6667, 1.0, 0.1129], ["Si", 0.8333, 0.3333, 0.1129], ["Si", 0.0, 0.6667, 0.1129], ["Si", 0.0, 0.1667, 0.1129], ["C", 0.1667, 0.6667, 0.127], ["C", 0.3333, 0.0, 0.127], ["C", 0.1667, 0.1667, 0.127], ["C", 0.3333, 0.5, 0.127], ["C", 0.5, 0.8333, 0.127], ["C", 0.5, 0.3333, 0.127], ["C", 0.6667, 0.6667, 0.127], ["C", 0.8333, 0.0, 0.127], ["C", 0.6667, 0.1667, 0.127], ["C", 0.8333, 0.5, 0.127], ["C", 0.0, 0.8333, 0.127], ["C", 0.0, 0.3333, 0.127], ["Si", 0.1667, 0.6667, 0.1693], ["Si", 0.3333, 0.0, 0.1693], ["Si", 0.1667, 0.1667, 0.1693], ["Si", 0.3333, 0.5, 0.1693], ["Si", 0.5, 0.8333, 0.1693], ["Si", 0.5, 0.3333, 0.1693], ["Si", 0.6667, 0.6667, 0.1693], ["Si", 0.8333, 0.0, 0.1693], ["Si", 0.6667, 0.1667, 0.1693], ["Si", 0.8333, 0.5, 0.1693], ["Si", 0.0, 0.8333, 0.1693], ["Si", 0.0, 0.3333, 0.1693], ["C", 1.0, 0.5, 0.1833], ["C", 0.1667, 0.8333, 0.1833], ["C", 0.0, 0.0, 0.1833], ["C", 0.1667, 0.3333, 0.1833], ["C", 0.3333, 0.6667, 0.1833], ["C", 0.3333, 0.1667, 0.1833], ["C", 0.5, 0.5, 0.1833], ["C", 0.6667, 0.8333, 0.1833], ["C", 0.5, 1.0, 0.1833], ["C", 0.6667, 0.3333, 0.1833], ["C", 0.8333, 0.6667, 0.1833], ["C", 0.8333, 0.1667, 0.1833], ["Si", 1.0, 0.5, 0.2257], ["Si", 0.1667, 0.8333, 0.2257], ["Si", 0.0, 0.0, 0.2257], ["Si", 0.1667, 0.3333, 0.2257], ["Si", 0.3333, 0.6667, 0.2257], ["Si", 0.3333, 0.1667, 0.2257], ["Si", 0.5, 0.5, 0.2257], ["Si", 0.6667, 0.8333, 0.2257], ["Si", 0.5, 1.0, 0.2257], ["Si", 0.6667, 0.3333, 0.2257], ["Si", 0.8333, 0.6667, 0.2257], ["Si", 0.8333, 0.1667, 0.2257], ["C", 0.1667, 0.6667, 0.2399], ["C", 0.3333, 0.0, 0.2399], ["C", 0.1667, 0.1667, 0.2399], ["C", 0.3333, 0.5, 0.2399], ["C", 0.5, 0.8333, 0.2399], ["C", 0.5, 0.3333, 0.2399], ["C", 0.6667, 0.6667, 0.2399], ["C", 0.8333, 0.0, 0.2399], ["C", 0.6667, 0.1667, 0.2399], ["C", 0.8333, 0.5, 0.2399], ["C", 0.0, 0.8333, 0.2399], ["C", 0.0, 0.3333, 0.2399], ["H", 0.1667, 0.6667, 0.2638], ["H", 0.3333, 0.0, 0.2638], ["H", 0.1667, 0.1667, 0.2638], ["H", 0.3333, 0.5, 0.2638], ["H", 0.5, 0.8333, 0.2638], ["H", 0.5, 0.3333, 0.2638], ["H", 0.6667, 0.6667, 0.2638], ["H", 0.8333, 0.0, 0.2638], ["H", 0.6667, 0.1667, 0.2638], ["H", 0.8333, 0.5, 0.2638], ["H", 0.0, 0.8333, 0.2638], ["H", 0.0, 0.3333, 0.2638], ["Ti", 0.9677, 0.6658, 0.9255], ["O", 0.7498, 0.153, 0.8033], ["O", 0.6792, 0.3349, 0.6514], ["O", 0.0157, 0.2743, 0.7613], ["Ti", 0.335, 0.8764, 0.9369], ["O", 0.4691, 0.489, 0.6521], ["O", 0.7817, 0.5377, 0.7851], ["O", 0.5452, 0.5839, 0.8219], ["Ti", 0.8175, 0.3134, 0.935], ["Ti", 0.302, 0.3992, 0.6801], ["Ti", 0.9996, 0.5203, 0.8377], ["O", 0.2966, 0.5214, 0.9127], ["O", 0.1367, 0.5082, 0.8635], ["Sr", 0.9932, 0.0925, 0.8056], ["Ti", 0.6447, 0.7547, 0.856], ["O", 0.9707, 0.1889, 0.8604], ["O", 0.3322, 0.971, 0.8068], ["O", 0.3123, 0.0096, 0.9168], ["Ti", 0.7989, 0.3067, 0.6782], ["O", 0.8209, 0.674, 0.7319], ["O", 0.4724, 0.0204, 0.7564], ["O", 0.6441, 0.8171, 0.9611], ["O", 0.8004, 0.7335, 0.8373], ["O", 0.5873, 0.6345, 0.9061], ["Ti", 0.8656, 0.0341, 0.6757], ["O", 0.0675, 0.7015, 0.8214], ["O", 0.8259, 0.4831, 0.9179], ["O", 0.9596, 0.6747, 0.8791], ["O", 0.0075, 0.8696, 0.9144], ["O", 0.4779, 0.9844, 0.9638], ["O", 0.8626, 0.6734, 0.9608], ["O", 0.572, 0.7403, 0.7071], ["Ti", 0.758, 0.3192, 0.7998], ["O", 0.1694, 0.3375, 0.6494], ["O", 0.4924, 0.516, 0.9619], ["O", 0.6352, 0.1711, 0.7017], ["O", 0.8279, 0.1697, 0.6495], ["O", 0.289, 0.4215, 0.7575], ["O", 0.256, 0.9917, 0.706], ["Ti", 0.1573, 0.4936, 0.7706], ["Ti", 0.4231, 0.5977, 0.7324], ["Ti", 0.357, 0.5184, 0.8343], ["Ti", 0.4579, 0.0602, 0.718], ["O", 0.3203, 0.6658, 0.7521], ["O", 0.7529, 0.9931, 0.7518], ["O", 0.0016, 0.498, 0.9634], ["Ti", 0.2013, 0.8726, 0.8355], ["O", 0.3194, 0.1716, 0.9619], ["O", 0.4389, 0.4347, 0.7134], ["O", 0.3507, 0.6873, 0.6512], ["Ti", 0.1529, 0.4825, 0.9406], ["O", 0.2655, 0.3459, 0.8535], ["O", 0.8077, 0.3869, 0.8412], ["Ti", 0.4973, 0.8266, 0.6746], ["O", 0.1726, 0.8426, 0.9629], ["O", 0.2401, 0.1552, 0.7751], ["O", 0.6469, 0.8889, 0.8338], ["Ti", 0.8422, 0.1862, 0.7434], ["O", 0.9802, 0.4722, 0.6527], ["Sr", 0.7134, 0.1228, 0.8585], ["Ti", 0.4054, 0.13, 0.7798], ["O", 0.5945, 0.6778, 0.7631], ["O", 0.009, 0.0227, 0.6515], ["O", 0.8658, 0.9277, 0.7052], ["O", 0.0086, 0.3455, 0.9154], ["O", 0.0497, 0.5761, 0.7482], ["O", 0.708, 0.1785, 0.9105], ["Ti", 0.763, 0.8152, 0.7415], ["O", 0.442, 0.8051, 0.9136], ["O", 0.5564, 0.2599, 0.8004], ["O", 0.3301, 0.1682, 0.6509], ["O", 0.8461, 0.4599, 0.7041], ["O", 0.2709, 0.5266, 0.6999], ["Ti", 0.9438, 0.8309, 0.8722], ["O", 0.8511, 0.6798, 0.6509], ["O", 0.3226, 0.6608, 0.9639], ["O", 0.1485, 0.1737, 0.9085], ["Sr", 0.514, 0.861, 0.7868], ["O", 0.2705, 0.5651, 0.8051], ["Ti", 0.7267, 0.6631, 0.7982], ["O", 0.6734, 0.3233, 0.9628], ["Sr", 0.5318, 0.3657, 0.926], ["O", 0.6895, 0.8738, 0.6531], ["O", 0.1964, 0.2074, 0.7011], ["O", 0.0209, 0.0167, 0.9631], ["Sr", 0.6777, 0.5537, 0.6862], ["O", 0.7833, 0.3236, 0.7559], ["Ti", 0.1671, 0.0477, 0.9329], ["Ti", 0.4956, 0.6637, 0.9344], ["O", 0.4407, 0.2192, 0.7387], ["O", 0.5092, 0.9816, 0.6507], ["Ti", 0.1878, 0.035, 0.6746], ["O", 0.9949, 0.4385, 0.8016], ["O", 0.0936, 0.9581, 0.8477], ["O", 0.1585, 0.6759, 0.9184], ["O", 0.8882, 0.1938, 0.7021], ["Sr", 0.133, 0.6614, 0.6909], ["Ti", 0.117, 0.3043, 0.8819], ["Ti", 0.294, 0.2652, 0.7386], ["O", 0.7951, 0.8787, 0.8811], ["Sr", 0.8364, 0.0065, 0.9286], ["O", 0.8529, 0.8403, 0.7797], ["Ti", 0.8644, 0.5271, 0.7452], ["Ti", 0.2874, 0.6799, 0.8858], ["O", 0.41, 0.8699, 0.7028], ["O", 0.8352, 0.1836, 0.9639], ["O", 0.2961, 0.8279, 0.8638], ["O", 0.4315, 0.6653, 0.862], ["O", 0.1667, 0.3543, 0.9651], ["O", 0.1652, 0.8693, 0.6521]]}, "structure_after_r2scan": {"lattice_angstrom": [[9.228, 5.328, 0.0], [-9.228, 5.328, 0.0], [0.0, 0.0, 44.619]], "sites_fractional": [["Si", 0.9953, 0.4928, 0.616], ["Si", 0.1657, 0.8372, 0.6153], ["Si", 0.0042, 0.0025, 0.6131], ["Si", 0.1661, 0.3331, 0.6133], ["Si", 0.3359, 0.6692, 0.6139], ["Si", 0.3362, 0.1673, 0.6133], ["Si", 0.4953, 0.4986, 0.6153], ["Si", 0.6727, 0.838, 0.6149], ["Si", 0.5021, 0.9978, 0.6142], ["Si", 0.6693, 0.3327, 0.6146], ["Si", 0.8371, 0.6681, 0.6158], ["Si", 0.8331, 0.1665, 0.6124], ["C", 0.1646, 0.6663, 0.6027], ["C", 0.3354, 0.9997, 0.6006], ["C", 0.1698, 0.1679, 0.5996], ["C", 0.3325, 0.5013, 0.6], ["C", 0.5037, 0.8333, 0.5998], ["C", 0.5024, 0.3349, 0.6011], ["C", 0.6662, 0.6668, 0.6021], ["C", 0.8367, 0.001, 0.5999], ["C", 0.6658, 0.1657, 0.5998], ["C", 0.834, 0.4995, 0.6006], ["C", 0.0013, 0.8353, 0.6], ["C", 0.0, 0.3324, 0.5996], ["Si", 0.1655, 0.6663, 0.5587], ["Si", 0.3336, 0.9997, 0.558], ["Si", 0.1671, 0.1666, 0.5575], ["Si", 0.3334, 0.5005, 0.5578], ["Si", 0.501, 0.833, 0.5577], ["Si", 0.5008, 0.3339, 0.5582], ["Si", 0.6661, 0.6665, 0.5587], ["Si", 0.8338, 0.9996, 0.5575], ["Si", 0.6662, 0.1666, 0.5577], ["Si", 0.8335, 0.4997, 0.5583], ["Si", 0.0003, 0.8336, 0.5579], ["Si", 0.9999, 0.3335, 0.5576], ["C", 0.1667, 0.5, 0.5438], ["C", 0.3333, 0.8333, 0.5438], ["C", 0.1667, 1.0, 0.5438], ["C", 0.3333, 0.3333, 0.5438], ["C", 0.5, 0.6667, 0.5438], ["C", 0.5, 0.1667, 0.5438], ["C", 0.6667, 0.5, 0.5438], ["C", 0.8333, 0.8333, 0.5438], ["C", 0.6667, 1.0, 0.5438], ["C", 0.8333, 0.3333, 0.5438], ["C", 0.0, 0.6667, 0.5438], ["C", 0.0, 0.1667, 0.5438], ["Si", 0.1667, 0.5, 0.5013], ["Si", 0.3333, 0.8333, 0.5013], ["Si", 0.1667, 1.0, 0.5013], ["Si", 0.3333, 0.3333, 0.5013], ["Si", 0.5, 0.6667, 0.5013], ["Si", 0.5, 0.1667, 0.5013], ["Si", 0.6667, 0.5, 0.5013], ["Si", 0.8333, 0.8333, 0.5013], ["Si", 0.6667, 1.0, 0.5013], ["Si", 0.8333, 0.3333, 0.5013], ["Si", 0.0, 0.6667, 0.5013], ["Si", 0.0, 0.1667, 0.5013], ["C", 0.1667, 0.6667, 0.4872], ["C", 0.3333, 0.0, 0.4872], ["C", 0.1667, 0.1667, 0.4872], ["C", 0.3333, 0.5, 0.4872], ["C", 0.5, 0.8333, 0.4872], ["C", 0.5, 0.3333, 0.4872], ["C", 0.6667, 0.6667, 0.4872], ["C", 0.8333, 0.0, 0.4872], ["C", 0.6667, 0.1667, 0.4872], ["C", 0.8333, 0.5, 0.4872], ["C", 0.0, 0.8333, 0.4872], ["C", 0.0, 0.3333, 0.4872], ["Si", 0.1667, 0.6667, 0.4449], ["Si", 0.3333, 0.0, 0.4449], ["Si", 0.1667, 0.1667, 0.4449], ["Si", 0.3333, 0.5, 0.4449], ["Si", 0.5, 0.8333, 0.4449], ["Si", 0.5, 0.3333, 0.4449], ["Si", 0.6667, 0.6667, 0.4449], ["Si", 0.8333, 0.0, 0.4449], ["Si", 0.6667, 0.1667, 0.4449], ["Si", 0.8333, 0.5, 0.4449], ["Si", 0.0, 0.8333, 0.4449], ["Si", 0.0, 0.3333, 0.4449], ["C", 1.0, 0.5, 0.4309], ["C", 0.1667, 0.8333, 0.4309], ["C", 0.0, 0.0, 0.4309], ["C", 0.1667, 0.3333, 0.4309], ["C", 0.3333, 0.6667, 0.4309], ["C", 0.3333, 0.1667, 0.4309], ["C", 0.5, 0.5, 0.4309], ["C", 0.6667, 0.8333, 0.4309], ["C", 0.5, 1.0, 0.4309], ["C", 0.6667, 0.3333, 0.4309], ["C", 0.8333, 0.6667, 0.4309], ["C", 0.8333, 0.1667, 0.4309], ["Si", 1.0, 0.5, 0.3885], ["Si", 0.1667, 0.8333, 0.3885], ["Si", 0.0, 0.0, 0.3885], ["Si", 0.1667, 0.3333, 0.3885], ["Si", 0.3333, 0.6667, 0.3885], ["Si", 0.3333, 0.1667, 0.3885], ["Si", 0.5, 0.5, 0.3885], ["Si", 0.6667, 0.8333, 0.3885], ["Si", 0.5, 1.0, 0.3885], ["Si", 0.6667, 0.3333, 0.3885], ["Si", 0.8333, 0.6667, 0.3885], ["Si", 0.8333, 0.1667, 0.3885], ["C", 0.1667, 0.6667, 0.3743], ["C", 0.3333, 0.0, 0.3743], ["C", 0.1667, 0.1667, 0.3743], ["C", 0.3333, 0.5, 0.3743], ["C", 0.5, 0.8333, 0.3743], ["C", 0.5, 0.3333, 0.3743], ["C", 0.6667, 0.6667, 0.3743], ["C", 0.8333, 0.0, 0.3743], ["C", 0.6667, 0.1667, 0.3743], ["C", 0.8333, 0.5, 0.3743], ["C", 0.0, 0.8333, 0.3743], ["C", 0.0, 0.3333, 0.3743], ["H", 0.1667, 0.6667, 0.3503], ["H", 0.3333, 0.0, 0.3503], ["H", 0.1667, 0.1667, 0.3503], ["H", 0.3333, 0.5, 0.3503], ["H", 0.5, 0.8333, 0.3503], ["H", 0.5, 0.3333, 0.3503], ["H", 0.6667, 0.6667, 0.3503], ["H", 0.8333, 0.0, 0.3503], ["H", 0.6667, 0.1667, 0.3503], ["H", 0.8333, 0.5, 0.3503], ["H", 0.0, 0.8333, 0.3503], ["H", 0.0, 0.3333, 0.3503], ["Si", 0.9993, 0.5003, 0.001], ["Si", 0.1656, 0.8331, 0.0004], ["Si", 0.002, 0.9994, 0.9994], ["Si", 0.1658, 0.3353, 0.0014], ["Si", 0.3317, 0.6658, 0.0011], ["Si", 0.3297, 0.1664, 0.9984], ["Si", 0.4982, 0.5015, 0.9993], ["Si", 0.6625, 0.8295, 0.9984], ["Si", 0.4968, 0.9975, 0.0004], ["Si", 0.6684, 0.3322, 0.9991], ["Si", 0.8358, 0.6665, 0.9998], ["Si", 0.8326, 0.1685, 0.9993], ["C", 0.1658, 0.6671, 0.0144], ["C", 0.3316, 0.0011, 0.0137], ["C", 0.1657, 0.1673, 0.0138], ["C", 0.3337, 0.5006, 0.0149], ["C", 0.4994, 0.8323, 0.0141], ["C", 0.4994, 0.3332, 0.0119], ["C", 0.6674, 0.6663, 0.0131], ["C", 0.8321, 0.9987, 0.0118], ["C", 0.6647, 0.1648, 0.0137], ["C", 0.8324, 0.499, 0.0142], ["C", 0.0002, 0.8336, 0.0143], ["C", 0.9981, 0.3333, 0.0146], ["Si", 0.1664, 0.6667, 0.0566], ["Si", 0.3328, 0.0004, 0.0562], ["Si", 0.1666, 0.1665, 0.0562], ["Si", 0.3337, 0.5002, 0.0567], ["Si", 0.5002, 0.833, 0.0563], ["Si", 0.4997, 0.3331, 0.0555], ["Si", 0.6668, 0.6666, 0.0559], ["Si", 0.8329, 0.9995, 0.0555], ["Si", 0.6663, 0.1663, 0.0561], ["Si", 0.833, 0.4996, 0.0564], ["Si", 0.0001, 0.8334, 0.0564], ["Si", 0.9993, 0.3332, 0.0566], ["C", 0.1667, 0.5, 0.0704], ["C", 0.3333, 0.8333, 0.0704], ["C", 0.1667, 1.0, 0.0704], ["C", 0.3333, 0.3333, 0.0704], ["C", 0.5, 0.6667, 0.0704], ["C", 0.5, 0.1667, 0.0704], ["C", 0.6667, 0.5, 0.0704], ["C", 0.8333, 0.8333, 0.0704], ["C", 0.6667, 1.0, 0.0704], ["C", 0.8333, 0.3333, 0.0704], ["C", 0.0, 0.6667, 0.0704], ["C", 0.0, 0.1667, 0.0704], ["Si", 0.1667, 0.5, 0.1129], ["Si", 0.3333, 0.8333, 0.1129], ["Si", 0.1667, 1.0, 0.1129], ["Si", 0.3333, 0.3333, 0.1129], ["Si", 0.5, 0.6667, 0.1129], ["Si", 0.5, 0.1667, 0.1129], ["Si", 0.6667, 0.5, 0.1129], ["Si", 0.8333, 0.8333, 0.1129], ["Si", 0.6667, 1.0, 0.1129], ["Si", 0.8333, 0.3333, 0.1129], ["Si", 0.0, 0.6667, 0.1129], ["Si", 0.0, 0.1667, 0.1129], ["C", 0.1667, 0.6667, 0.127], ["C", 0.3333, 0.0, 0.127], ["C", 0.1667, 0.1667, 0.127], ["C", 0.3333, 0.5, 0.127], ["C", 0.5, 0.8333, 0.127], ["C", 0.5, 0.3333, 0.127], ["C", 0.6667, 0.6667, 0.127], ["C", 0.8333, 0.0, 0.127], ["C", 0.6667, 0.1667, 0.127], ["C", 0.8333, 0.5, 0.127], ["C", 0.0, 0.8333, 0.127], ["C", 0.0, 0.3333, 0.127], ["Si", 0.1667, 0.6667, 0.1693], ["Si", 0.3333, 0.0, 0.1693], ["Si", 0.1667, 0.1667, 0.1693], ["Si", 0.3333, 0.5, 0.1693], ["Si", 0.5, 0.8333, 0.1693], ["Si", 0.5, 0.3333, 0.1693], ["Si", 0.6667, 0.6667, 0.1693], ["Si", 0.8333, 0.0, 0.1693], ["Si", 0.6667, 0.1667, 0.1693], ["Si", 0.8333, 0.5, 0.1693], ["Si", 0.0, 0.8333, 0.1693], ["Si", 0.0, 0.3333, 0.1693], ["C", 1.0, 0.5, 0.1833], ["C", 0.1667, 0.8333, 0.1833], ["C", 0.0, 0.0, 0.1833], ["C", 0.1667, 0.3333, 0.1833], ["C", 0.3333, 0.6667, 0.1833], ["C", 0.3333, 0.1667, 0.1833], ["C", 0.5, 0.5, 0.1833], ["C", 0.6667, 0.8333, 0.1833], ["C", 0.5, 1.0, 0.1833], ["C", 0.6667, 0.3333, 0.1833], ["C", 0.8333, 0.6667, 0.1833], ["C", 0.8333, 0.1667, 0.1833], ["Si", 1.0, 0.5, 0.2257], ["Si", 0.1667, 0.8333, 0.2257], ["Si", 0.0, 0.0, 0.2257], ["Si", 0.1667, 0.3333, 0.2257], ["Si", 0.3333, 0.6667, 0.2257], ["Si", 0.3333, 0.1667, 0.2257], ["Si", 0.5, 0.5, 0.2257], ["Si", 0.6667, 0.8333, 0.2257], ["Si", 0.5, 1.0, 0.2257], ["Si", 0.6667, 0.3333, 0.2257], ["Si", 0.8333, 0.6667, 0.2257], ["Si", 0.8333, 0.1667, 0.2257], ["C", 0.1667, 0.6667, 0.2399], ["C", 0.3333, 0.0, 0.2399], ["C", 0.1667, 0.1667, 0.2399], ["C", 0.3333, 0.5, 0.2399], ["C", 0.5, 0.8333, 0.2399], ["C", 0.5, 0.3333, 0.2399], ["C", 0.6667, 0.6667, 0.2399], ["C", 0.8333, 0.0, 0.2399], ["C", 0.6667, 0.1667, 0.2399], ["C", 0.8333, 0.5, 0.2399], ["C", 0.0, 0.8333, 0.2399], ["C", 0.0, 0.3333, 0.2399], ["H", 0.1667, 0.6667, 0.2638], ["H", 0.3333, 0.0, 0.2638], ["H", 0.1667, 0.1667, 0.2638], ["H", 0.3333, 0.5, 0.2638], ["H", 0.5, 0.8333, 0.2638], ["H", 0.5, 0.3333, 0.2638], ["H", 0.6667, 0.6667, 0.2638], ["H", 0.8333, 0.0, 0.2638], ["H", 0.6667, 0.1667, 0.2638], ["H", 0.8333, 0.5, 0.2638], ["H", 0.0, 0.8333, 0.2638], ["H", 0.0, 0.3333, 0.2638], ["Ti", 0.9795, 0.666, 0.9343], ["O", 0.747, 0.1488, 0.8056], ["O", 0.6794, 0.3243, 0.6518], ["O", 0.0035, 0.2608, 0.7602], ["Ti", 0.3392, 0.8644, 0.937], ["O", 0.4713, 0.4845, 0.652], ["O", 0.7941, 0.5335, 0.7849], ["O", 0.5437, 0.5642, 0.8244], ["Ti", 0.8224, 0.3182, 0.9348], ["Ti", 0.3061, 0.3874, 0.6796], ["Ti", 0.0189, 0.5281, 0.8373], ["O", 0.3037, 0.5172, 0.9136], ["O", 0.1469, 0.5002, 0.8629], ["Sr", 0.9258, 0.0586, 0.8055], ["Ti", 0.6499, 0.7442, 0.8553], ["O", 0.9546, 0.1747, 0.8626], ["O", 0.3548, 0.9823, 0.812], ["O", 0.3101, 0.9942, 0.917], ["Ti", 0.8115, 0.3047, 0.6765], ["O", 0.8166, 0.663, 0.7316], ["O", 0.4727, 0.0011, 0.7585], ["O", 0.6471, 0.8146, 0.9613], ["O", 0.7986, 0.7135, 0.8369], ["O", 0.5912, 0.6252, 0.9074], ["Ti", 0.8749, 0.032, 0.6757], ["O", 0.1457, 0.6991, 0.8126], ["O", 0.8491, 0.501, 0.917], ["O", 0.0131, 0.6795, 0.8604], ["O", 0.0099, 0.8302, 0.9121], ["O", 0.4776, 0.9804, 0.9639], ["O", 0.8558, 0.6681, 0.9634], ["O", 0.5835, 0.7223, 0.7106], ["Ti", 0.7672, 0.3206, 0.8004], ["O", 0.1688, 0.3312, 0.6496], ["O", 0.4926, 0.5115, 0.9624], ["O", 0.6562, 0.1519, 0.705], ["O", 0.8272, 0.1611, 0.6491], ["O", 0.2804, 0.3913, 0.7547], ["O", 0.2745, 0.9897, 0.7052], ["Ti", 0.1454, 0.465, 0.7706], ["Ti", 0.4221, 0.5735, 0.7342], ["Ti", 0.3551, 0.4947, 0.837], ["Ti", 0.4722, 0.0521, 0.7201], ["O", 0.3149, 0.639, 0.7534], ["O", 0.7532, 0.9863, 0.7512], ["O", 0.0046, 0.5046, 0.9635], ["Ti", 0.2033, 0.8543, 0.8354], ["O", 0.3151, 0.1623, 0.9614], ["O", 0.4423, 0.4162, 0.7124], ["O", 0.3521, 0.6861, 0.6511], ["Ti", 0.1596, 0.4839, 0.9401], ["O", 0.2657, 0.3287, 0.8587], ["O", 0.8236, 0.3919, 0.8409], ["Ti", 0.5016, 0.8301, 0.673], ["O", 0.1653, 0.8306, 0.9629], ["O", 0.2528, 0.1353, 0.7727], ["O", 0.66, 0.8825, 0.8324], ["Ti", 0.8323, 0.1733, 0.7401], ["O", 0.978, 0.4631, 0.6526], ["Sr", 0.6936, 0.1165, 0.8585], ["Ti", 0.4184, 0.1226, 0.7811], ["O", 0.582, 0.6471, 0.7645], ["O", 0.0135, 0.0166, 0.6512], ["O", 0.865, 0.9201, 0.7048], ["O", 0.0109, 0.3441, 0.9156], ["O", 0.0499, 0.5613, 0.7463], ["O", 0.7035, 0.1972, 0.9092], ["Ti", 0.7482, 0.7943, 0.739], ["O", 0.4515, 0.8017, 0.9137], ["O", 0.5662, 0.2672, 0.8002], ["O", 0.3321, 0.1637, 0.6507], ["O", 0.847, 0.4486, 0.7036], ["O", 0.2802, 0.5173, 0.6992], ["Ti", 0.9484, 0.8089, 0.8683], ["O", 0.849, 0.6756, 0.651], ["O", 0.3247, 0.6617, 0.9641], ["O", 0.128, 0.1447, 0.9096], ["Sr", 0.4711, 0.821, 0.7913], ["O", 0.2643, 0.5096, 0.805], ["Ti", 0.7176, 0.6442, 0.7968], ["O", 0.6819, 0.3312, 0.9626], ["Sr", 0.5428, 0.3729, 0.9254], ["O", 0.6882, 0.8677, 0.6529], ["O", 0.1963, 0.191, 0.7003], ["O", 0.0155, 0.9979, 0.9626], ["Sr", 0.6787, 0.5397, 0.6859], ["O", 0.7824, 0.3152, 0.756], ["Ti", 0.1663, 0.0313, 0.9336], ["Ti", 0.4998, 0.6591, 0.9351], ["O", 0.4621, 0.212, 0.7383], ["O", 0.5061, 0.9799, 0.6507], ["Ti", 0.1953, 0.0274, 0.6746], ["O", 0.9948, 0.4306, 0.7999], ["O", 0.0878, 0.9439, 0.8454], ["O", 0.1681, 0.6703, 0.9184], ["O", 0.9078, 0.1951, 0.7004], ["Sr", 0.1444, 0.652, 0.692], ["Ti", 0.1061, 0.2856, 0.8833], ["Ti", 0.3017, 0.2442, 0.7372], ["O", 0.8035, 0.8607, 0.8804], ["Sr", 0.8386, 0.9981, 0.9276], ["O", 0.8348, 0.82, 0.78], ["Ti", 0.8661, 0.5147, 0.7449], ["Ti", 0.2936, 0.6756, 0.885], ["O", 0.4203, 0.8573, 0.7045], ["O", 0.8345, 0.1809, 0.9627], ["O", 0.313, 0.8293, 0.8645], ["O", 0.4366, 0.6596, 0.8613], ["O", 0.167, 0.3537, 0.9651], ["O", 0.1673, 0.8612, 0.6521]]}, "definitions": "The barrier for holes is the channel's valence edge less the insulator's, and that for electrons is the insulator's conduction edge less the channel's. By our own rule, the glass's valence edge passes over one filled level for every 20 anions, which in oxides usually puts it 0.2 to 0.7 eV under the highest, and with nitrogen can put it further. Its conduction edge passes over up to as many empty levels that are spread over fewer than ten atoms.", "run_times": ["r²SCAN and HSE06 on the channel's crystal (8 atoms): 8 s on 16 vCPUs (Intel Xeon).", "melt, quench and vibrations of the glass with PET-MAD, 6 runs (98 atoms): 1,017 to 2,001 s each on 4 vCPUs (AMD EPYC, Intel Xeon).", "r²SCAN relaxation of the glass in the DFT code, 6 runs (98 atoms): 176 to 836 s each on 16 vCPUs (Intel Xeon).", "levels of the glass in the DFT code, once with HSE06 and twice with dielectric-dependent PBE0, 6 runs (98 atoms): 339 to 502 s each on 16 vCPUs (Intel Xeon).", "melt and quench of the insulator on the channel with PET-MAD, 10 runs (278 atoms): 1,322 to 4,256 s each on 16 vCPUs (AMD EPYC).", "r²SCAN relaxation of the stack in the DFT code, 10 runs (374 atoms): 235 to 494 s each on 16 vCPUs (Intel Xeon)."]}